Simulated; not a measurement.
{"series": "the O vacancy in a stack of SiO₂ on 4H-SiC(11-20), by its depth at interface 2, 4H-SiC(11-20) under SiO₂", "what_changes": "its depth, and with it the local bonds and strain, and the potential of any built-in field, which in a glass is an accident of this small cell", "about": "These values are gathered from the members' own records, and the series may have further members that aren't given here. A pair of members is compared in the methods that have both. The methods disagree on it if two put it in opposite orders, each by more than any stated margin, and it's otherwise too close to tell if one is within that margin. Signs are counted likewise. A percentage is null where the mean size is within the margin. Agreement between methods doesn't show that they're right.", "quantities": [{"quantity": "the level +2/+1, in eV over the valence edge of 4H-SiC"}, {"quantity": "the level +2/0, in eV over the valence edge of 4H-SiC"}, {"quantity": "the level +1/0, in eV over the valence edge of 4H-SiC"}, {"quantity": "the formation energy of charge +2, in eV, with atoms exchanged with their elements and the Fermi level at the valence edge of 4H-SiC"}, {"quantity": "the formation energy of charge +1, in eV, with atoms exchanged with their elements and the Fermi level at the valence edge of 4H-SiC"}, {"quantity": "the formation energy of charge 0, in eV, with atoms exchanged with their elements", "methods_and_checks": ["Plane-wave PAW DFT, with waves that fade out about a cutoff of 510 eV and end at 561, the one k-point (¼, ¼, ¼) and 0.01 eV of Gaussian smearing. The meta-GGA r²SCAN and the screened hybrid HSE06 each relaxed all the atoms, at a fixed lattice. Each cell is a periodic stack of 200 to 350 atoms or so, and a charge's images are corrected for in a model of layered dielectrics. Each charge has the lowest form that a search found near that site with the charge kept at the defect. Where a level lies outside the stack's gap, one of its charges is only metastable, and may lie several eV over a form that gives its carrier to the bands. A layer's band edges are calculated apart, in the same functional on a k-mesh, and lined up by the potential at its inner atoms. They are the bulk material's, and lack a thin layer's confinement, though a monolayer's are those of the lone sheet. A crystal's have r²SCAN's shift from spin–orbit coupling, which nothing else has, and a glass's lie in the tails of its bands. Against 10 measured levels of dangling bonds at Si and SiC under SiO₂, HSE06 was 0.58 eV off on average (28% of the gap). That failed our check, as it did no better between like cases than predicting no change. On Si its +1/0 levels were on average 0.31 eV too low (28%), and its 0/−1 levels 0.13 eV too high (12%). On SiC those of a C adatom over a second-layer C, which may not be the measured centre, were 2.01 eV too high (62%). On the hollow site, which was tried afterwards, its +1/0 level was 0.43 eV too low (13%), and its 0/−1 level 0.92 eV too high (28%). Against 46 measured levels of main-group defects in bulk crystals, placed in the middle of such stacks' channels, HSE06 gave a value for 43, and was 0.13 eV off on average (7% of the gap). That missed our marks, but beat predicting no change between like cases. Against 24 measured levels of transition metals placed likewise, HSE06 was 0.18 eV off on average (13% of the gap). That passed our check. Against 9 measured levels in insulators, which are less surely assigned, HSE06 gave a value for 7, and was 0.54 eV off on average (8% of the insulator's calculated gap), mostly too low. That missed our marks, but beat predicting no change between like cases. Against 36 measured valence offsets at insulators, HSE06 was 0.73 eV off on average (36% of their size), mostly too low. That missed our marks, but beat predicting no change between like cases. HSE06's isotropic hyperfine couplings were a median of 22% from 9 measured ones. That missed our marks, but beat predicting no change between like cases."], "members": [{"member": "4.7 Å into the amorphous SiO₂ from interface 2, 4H-SiC(11-20) under SiO₂ (at O237, which was bonded to two Si)", "note": "In charge +2 the atoms ended in different forms in HSE06 and r²SCAN, so part of their difference is one of structure.", "HSE06": 5.29, "HISS": 5.76, "r²SCAN": 5.44}, {"member": "4.0 Å into the amorphous SiO₂ from interface 2, 4H-SiC(11-20) under SiO₂ (at O225, which was bonded to two Si)", "note": "A cell of twice the area moves HSE06's energy of charge +2 by +0.22 eV and +1 by +0.20 eV, so the values aren't converged to better than that.", "HSE06": 5.67, "HISS": 6.09, "r²SCAN": 5.83}, {"member": "3.0 Å into the amorphous SiO₂ from interface 2, 4H-SiC(11-20) under SiO₂ (at O244, which was bonded to two Si)", "HSE06": 5.64, "HISS": 6.09, "r²SCAN": 5.84}, {"member": "2.2 Å into the amorphous SiO₂ from interface 2, 4H-SiC(11-20) under SiO₂ (at O234, which was bonded to two Si)", "note": "A cell of twice the area moves HSE06's energy of charge +2 by +0.18 eV, so the values aren't converged to better than that.", "HSE06": 5.72, "HISS": 6.21, "r²SCAN": 5.84}, {"member": "1.7 Å into the amorphous SiO₂ from interface 2, 4H-SiC(11-20) under SiO₂ (at O200, which was bonded to two Si)", "note": "In HSE06's charge +2 and +1 a neighbouring H has moved into the vacant site and left its own, which makes another defect. So a level between such a charge and another joins two different defects. In HSE06's charge +2, +1 and −2 one of the stack's own H atoms has left its bond (Si9–H164), which makes another defect. Its energy and levels include that reaction.", "HSE06": 5.52, "HISS": 5.93, "r²SCAN": 5.71}, {"member": "0.6 Å into the amorphous SiO₂ from interface 2, 4H-SiC(11-20) under SiO₂ (at O199, which was bonded to one C and one Si)", "HSE06": 3.05, "HISS": 3.4, "r²SCAN": 3.11}], "agreement": {"margin": 0.05, "all methods": {"on_each_member's_sign": {"agree": 6, "disagree": 0}, "on_each_pair's_order": {"agree": 12, "disagree": 0, "too_close_to_tell": 3}}, "HISS against HSE06": {"on_each_member's_sign": {"agree": 6, "disagree": 0}, "on_each_pair's_order": {"agree": 13, "disagree": 0, "too_close_to_tell": 2}, "mean_difference": 0.432, "mean_absolute_difference_as_percent_of_the_mean_size": 8.4, "mean_absolute_difference_in_changes_between_members_as_percent_of_their_mean_size": 6.2}, "r²SCAN against HSE06": {"on_each_member's_sign": {"agree": 6, "disagree": 0}, "on_each_pair's_order": {"agree": 12, "disagree": 0, "too_close_to_tell": 3}, "mean_difference": 0.147, "mean_absolute_difference_as_percent_of_the_mean_size": 2.8, "mean_absolute_difference_in_changes_between_members_as_percent_of_their_mean_size": 6.3}}}]}